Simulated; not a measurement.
{"formula": "Ba4FeTa10O30", "space_group": "Imm2", "property": "orbital make-up of the electronic states", "method": {"name": "r²SCAN+U (U = 2.5 eV on Fe), with Löwdin's projections of the states", "program": "our DFT code", "known_error": "In our tests on eleven compounds of Cr to Ni, VASP's U, which acts on other orbitals than our DFT code's, gave the d states 1 to 9 points more of the valence edge, in one made the lowest empty state another band's, and moved the d states' centre up by up to 0.4 eV and the anion's p down by up to 0.6 in the five where those were compared, while another choice of orbitals often changes a share by 10 to 60% of itself."}, "notes": ["Our DFT code projects the states on free atoms' orbitals, made orthogonal by Löwdin's method, and our own script averages over energy, so counts and shares are approximate.", "A shell's centre is the mean energy of the middle 80% of its filled states, over all its element's atoms, and its marks are the means around their 10% and 90% points. Its count includes its share of the bonds, so a formally empty shell has one too.", "What a shell has below the lowest energy that is counted, as in the 2s bands of N, O and F, is left out, so its count can be short.", "Energies are from the valence-band top, and states are counted down to −12 eV, or −17 for Ba 5p. A shell may have gaps between its marks, so its centre is a mean and needn't be a level. Weight in a distant band can pull a mark far out, and the centre too.", "The U lowers the filled states of the shell that it acts on and raises the empty ones, so these figures depend on its size.", "The shares of the highest filled and the lowest empty state are means over any states that are degenerate with them. Those within 0.3 eV can differ, since a flatter band nearby can outweigh that state.", "The rest of the states lies in shells that aren't named, such as most elements' outer s, or in no orbital, as between the atoms. Most metals' empty p shells aren't projected on, so their neighbours' counts and shares take in part of that weight.", "The empty d shell of Ba is projected on for the shares, and not for the counts.", "The d shell of Ba is wide enough to take in part of the neighbours' states, so its weight in the filled states can be too high.", "These states are calculated without spin–orbit coupling, which would split Ba 5p and Ta 5d.", "The remaining notes are on the crystal's structure and ground state.", "In our tests on oxides, the gap in r²SCAN with a U missed measured ones by 0.5 eV on average, and was about as often too wide as too narrow.", "r²SCAN+U can choose the wrong magnetic order, or give one to a crystal that really has none."], "caution": "The crystal's structure or ground state is in some doubt; see the notes after the results.", "values": {"filled_shells": {"Ba 5p": {"electrons_per_atom": 5.9, "centre_eV": -11.62, "lower_mark_eV": -11.9, "upper_mark_eV": -10.6}, "Fe 3d": {"electrons_per_atom": 6.2, "centre_eV": -3.37, "lower_mark_eV": -5.6, "upper_mark_eV": -0.3}, "Ta 5d": {"electrons_per_atom": 2.3, "centre_eV": -4.76, "lower_mark_eV": -6.3, "upper_mark_eV": -2.8}, "O 2p": {"electrons_per_atom": 5.0, "centre_eV": -3.34, "lower_mark_eV": -5.8, "upper_mark_eV": -1.6}}, "shares_within_0.3_eV_of_the_valence_band_top_percent": {"Fe 3d": 87, "O 2p": 10, "Ta 5d": 1, "the rest": 1}, "shares_within_0.3_eV_of_the_conduction_band_bottom_percent": {"Ta 5d": 94, "O 2p": 4, "Ba 5d": 1, "the rest": 1}, "shares_of_the_highest_filled_state_percent": {"Fe 3d": 86, "O 2p": 11, "Ta 5d": 2, "the rest": 1}, "shares_of_the_lowest_empty_state_percent": {"Ta 5d": 96, "O 2p": 2, "Ba 5d": 1, "the rest": 1}, "other_spins_edge_below_the_valence_band_top_eV": 0.78, "other_spins_edge_above_the_conduction_band_bottom_eV": 0.0, "top_and_bottom_have_opposite_spins": false}, "structure": {"cell": {"a": 7.808, "b": 10.221, "c": 15.185}, "sites": [["Ba", "2a", 0, 0, 0], ["Ba", "2a", 0, 0, 0.4097], ["Ba", "2b", 0, 0.5, 0.4907], ["Ba", "2b", 0, 0.5, 0.8961], ["Fe", "2a", 0, 0, 0.6798], ["Ta", "4c", 0.2507, 0, 0.2007], ["Ta", "8e", 0.2485, 0.314, 0.0724], ["Ta", "8e", 0.2499, 0.3158, 0.3247], ["O", "2a", 0, 0, 0.1833], ["O", "2b", 0, 0.5, 0.7191], ["O", "4c", 0.236, 0, 0.8721], ["O", "4c", 0.2834, 0, 0.5341], ["O", "4d", 0, 0.1416, 0.5708], ["O", "4d", 0, 0.1967, 0.8464], ["O", "4d", 0, 0.2966, 0.0784], ["O", "4d", 0, 0.3344, 0.3303], ["O", "8e", 0.2155, 0.1359, 0.7035], ["O", "8e", 0.2332, 0.2471, 0.454], ["O", "8e", 0.2226, 0.3693, 0.6076], ["O", "8e", 0.2307, 0.1299, 0.2967]], "relaxed_in": "r²SCAN+U (U = 2.5 eV on Fe)", "starting_structure": "a calculated one from the Materials Project"}, "ground_state": {"method": "r²SCAN+U", "program": "our DFT code", "energy_above_hull_meV_per_atom": 12, "magnetic_order": "ferromagnetic", "kind_of_order_is_decided_in_this_method": false}, "notes_on_the_results": {"notes": ["The highest energy at which Ba 5p holds most of the states is −11.37 eV, and the next band begins 4.70 eV above that.", "The remaining notes are on the crystal's structure and ground state.", "The magnetic order is undecided, since the lowest states are too close to rank with confidence. The spins lie 7.8 Å or more apart and hardly couple, so they would be paramagnetic at all but the lowest temperatures.", "The electrons with a U may settle in several states, and this is the lowest that a search found in this cell."]}, "run_times": {"this_property": ["Our DFT code, r²SCAN+U single point with density of states, 2 runs (45 atoms, 4×4×4 k-mesh, 9×9×9 k-mesh for the density of states, spin-polarised): 12 to 13 min each on 16 vCPUs (AMD EPYC).", "Of these, the runs added for the analysis of the shells (methods run: r²SCAN+U) used 3.4 vCPU-hours.", "Of these, the runs added for the analysis of the band edges (methods run: r²SCAN+U) used 3.3 vCPU-hours.", "A calculation may also rest on runs that weren't added for it."]}}